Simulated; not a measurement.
{"formula": "SrWON2", "space_group": "P1", "property": "point defect", "of": {"defect": "C on N's site", "site": ["N", "1a", 0.9972, 0.029, 0.4967]}, "method": {"name": "DD-RSH-CAM supercell at one k-point, with the atoms held where r²SCAN left them after a search in PBEsol, and corrected for its size, with a higher spin's energy counted from its closed shell's by a second code", "program": "VASP 6.6.1, with our DFT code for the band gap and the permittivities, our DFT code for the energy of a higher spin against its closed shell, and pydefect 0.10.1 for the correction", "known_error": "Four deep acceptors' levels were 0.4 to 1.2 eV deeper than measured. None of those checks against measurement had a state whose energy was counted from its closed shell's by a second code, as one is here."}, "structure": {"cell": {"a": 5.613, "b": 5.664, "c": 9.802, "alpha": 74.53, "beta": 73.71, "gamma": 60.72}, "sites": [["Sr", "1a", 0, 0, 0], ["Sr", "1a", 0.2345, 0.2729, 0.2445], ["Sr", "1a", 0.4874, 0.5349, 0.4836], ["Sr", "1a", 0.7432, 0.7678, 0.7451], ["W", "1a", 0.1028, 0.1576, 0.6115], ["W", "1a", 0.386, 0.3946, 0.8575], ["W", "1a", 0.6352, 0.6164, 0.1075], ["W", "1a", 0.8409, 0.9211, 0.3731], ["O", "1a", 0.2469, 0.7507, 0.2658], ["O", "1a", 0.2693, 0.1867, 0.7797], ["O", "1a", 0.4949, 0.0039, 0.036], ["O", "1a", 0.773, 0.7159, 0.2675], ["N", "1a", 0.0091, 0.5044, 0.5214], ["N", "1a", 0.2609, 0.7146, 0.7431], ["N", "1a", 0.4762, 0.5272, 0.0013], ["N", "1a", 0.5114, 1.0057, 0.5053], ["N", "1a", 0.7396, 0.2472, 0.2466], ["N", "1a", 0.7596, 0.2258, 0.7665], ["N", "1a", 0.9836, 0.507, 1.0007], ["N", "1a", 0.9972, 0.029, 0.4967]], "relaxed_in": "r²SCAN", "starting_structure": "a calculated one from the Open Quantum Materials Database"}, "values": {"host_band_gap_eV": 1.52, "stable_charges": [1, 0, -1], "transition_levels": [{"charges": "+1/0", "above_valence_band_eV": null, "below_conduction_band_eV": null}, {"charges": "0/-1", "above_valence_band_eV": 0.8, "below_conduction_band_eV": 0.72}]}, "ground_state": {"method": "r²SCAN", "program": "our DFT code", "energy_above_hull_meV_per_atom": 0, "magnetic_order": "none"}, "notes_on_the_results": {"notes": ["Charges from +1 to −1 were calculated, in a supercell of 60 atoms whose images lie 9.7 Å apart. There, at one mean-value k-point, away from Γ, VASP relaxed ten defect structures with PBEsol, and then, with r²SCAN, the best at each charge that the defect held. A relaxation stops, often at its first step in the second functional, once it is predicted to gain under 4 meV more in the first or 8 meV in the second, and that gain is counted. One that runs out of steps may have up to 50 meV left. The size correction (after Kumagai and Oba) uses a static permittivity of 26 to 74 by axis. Of three sites it is on the one that is lowest at a charge of −1, by 0.13 and 0.18 eV in PBEsol. Its other charges were started only there, and on another site its levels may differ. Of the eight sites that N has, only three were calculated.", "VASP then ran DD-RSH-CAM on three of the defect's structures and on the perfect cell, with the atoms held. Those are the states that were stable in r²SCAN or might become so, and the hybrid hasn't tested any other charge. The valence-band top is the perfect cell's highest level, moved by r²SCAN's step from its k-point to the true top, and the gap of 1.5 eV is DD-RSH-CAM's by our DFT code. These values leave out spin–orbit coupling, which narrows the ground state's gap by 0.02 eV. DD-RSH-CAM's share of exact exchange falls from 100% at short range to 12% at long range, which is the inverse of the crystal's electronic permittivity, and is half way between at 0.3 Å. Where a band edge is made of d levels whose shell isn't full, DD-RSH-CAM's gap can be far too wide: by 1 to 3 eV in the monoxides from MnO to NiO (Liu et al., 2020, J. Phys.: Condens. Matter 32, 015502). In our tests it is 0.7 eV too wide in TiO₂, whose shell is empty, and in LiCoO₂, whose cobalt has no moment, it is 6.5 eV where HSE06 gives 4.2.", "As the Fermi level rises through the gap, the defect's charge goes from +1 to 0, then −1. (0/−1) lies 0.80 eV above the valence-band top and 0.72 eV below the conduction-band bottom.", "At a charge of −1, it has 2 W at 1.88 to 1.98 Å, where N had 2 W at 1.84 to 2.03 Å. At a charge of 0, with one unpaired electron and 55% of the atoms' spin on one C, one N and one W, it has 2 W at 1.91 to 2.06 Å, where N had 2 W at 1.84 to 2.03 Å. At a charge of +1, with two unpaired electrons and 34% of the atoms' spin on one C, it has 2 W at 1.99 to 2.05 Å, where N had 2 W at 1.84 to 2.03 Å.", "Where a closed shell's last filled and first empty orbitals lay close in energy and were at least partly localised, our DFT code relaxed it in r²SCAN both without spin and as a triplet. For the charge of +1, where they lay 0.30 eV apart, the triplet was then relaxed in VASP too, and there it lies 0.28 eV lower than the closed shell, and so takes its place. Our DFT code then ran DD-RSH-CAM on both spins, each held at its own structure in r²SCAN. The higher spin's energy is VASP's for the closed shell plus our DFT code's difference, and its atoms' spins are our DFT code's, by Hirshfeld's partition. In DD-RSH-CAM the triplet at +1 is 0.41 eV lower than the closed shell, and takes its place. No state with opposed spins and no net moment was sought.", "Each charge's spin was chosen at a k-point that splits degenerate levels, and in PBEsol unless another came close there or a triplet was run as above, so a higher one may be the true one. Only the nearest neighbours are listed, so longer bonds may be left out.", "With two or more holes, this defect may have a lower structure than the search found, since the atoms around it can then bond or move in more ways than were tried. So the values that this is likeliest to change aren't given, and the others are for the structures that were found.", "The remaining notes are on the crystal's structure and ground state.", "At its size, the gap in r²SCAN is typically 20 to 40% too narrow, by our tests, and can be under half the real one."]}, "run_times": {"this_property": ["Our DFT code, r²SCAN DFPT permittivity and Born charges with their ground state (20 atoms, 108 k-points, further k-points of its own for the field's response): 2.0 min on 16 vCPUs (AMD EPYC).", "Our DFT code, RPA@r²SCAN dielectric matrix at one q-point with its ground state (20 atoms, 4 k-points, 1,075 empty bands, 150 eV screening cutoff): 53 s on 16 vCPUs (AMD EPYC).", "Our DFT code, DD-RSH-CAM single point (20 atoms, 75 k-points): 3.1 min on 32 vCPUs (AMD EPYC).", "Our DFT code, DD-RSH-CAM's screened stand-in single point with band energies (20 atoms, 75 k-points, bands at 1 k-point): 3.3 min on 32 vCPUs (AMD EPYC).", "Our DFT code, r²SCAN single point (20 atoms, 32 k-points): 16 s on 4 vCPUs (AMD EPYC).", "Our DFT code, HSE06 single point with band energies (20 atoms, 75 k-points, bands at 1 k-point): 3.2 min on 32 vCPUs (AMD EPYC).", "Our DFT code, r²SCAN single point with band energies (20 atoms, 75 k-points, bands at 4 k-points): 12 s on 16 vCPUs (AMD EPYC).", "Our DFT code, r²SCAN DFPT Γ-point phonons, permittivity and Born charges with their ground state (20 atoms, 108 k-points, further k-points of its own for the field's response): 4.7 min on 16 vCPUs (AMD EPYC).", "pydefect, finite-size charge corrections, 16 runs: 2 to 3 s each on 4 vCPUs, summing to 35 s.", "Our DFT code, r²SCAN relaxation of a supercell's atoms, to compare its spins, 2 runs (60 atoms, 1 k-point): 41 s (2 steps) and 5.5 min (spin-polarised, 10 steps) on 4 vCPUs (Intel Xeon).", "Our DFT code, DD-RSH-CAM single point of a supercell, to compare its spins, 2 runs (60 atoms, 1 k-point): 5.2 min and 11 min (spin-polarised) on 4 vCPUs (Intel Xeon).", "Its runs, timed or not, include those on the perfect crystal, and the semilocal search for the defect's structures."]}}